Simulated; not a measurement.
{"formula": "K2CrO4", "space_group": "Pnma", "property": "the optical frequencies, with the atoms that move in each", "method": {"name": "lattice dynamics at Γ, starting from the crystal as relaxed in B3LYP", "program": "our DFT code", "run_in": "B3LYP", "as_run": ["Our DFT code calculated the vibrations at Γ by perturbation theory in B3LYP, for the relaxed crystal. The force constants come from a coarser k-mesh than usual, and are corrected by the change that r²SCAN shows between the two."], "in_general": "The harmonic frequencies at the zone centre of the primitive cell are calculated in the ground state's own method and magnetic order, for a metal or an insulator. They leave out the longitudinal shift, anharmonicity and the rest of the zone, so they can't show that a crystal is stable. Against 15 or more crystals' measurements, r²SCAN's and HSE06's highest frequency was typically 2 or 3% off, more if soft. Our DFT code gives the force constants, or VASP the forces on displaced atoms, from which our own scripts take them. The scripts impose the crystal's symmetry and the acoustic sum rule, and find the modes.", "caveats": ["An imaginary frequency means that in B3LYP the crystal would distort along that vibration."]}, "notes": ["Our DFT code calculated the vibrations at Γ by perturbation theory in B3LYP, for the relaxed crystal. The force constants come from a coarser k-mesh than usual, and are corrected by the change that r²SCAN shows between the two."], "caution": "Some of these results are doubtful; see the notes after them.", "values": {"lowest_optical_vibration_at_Γ_in_cm⁻¹": -38, "highest_vibration_at_Γ_without_the_longitudinal_shift_in_cm⁻¹": 967}, "structure": {"cell": {"a": 7.786, "b": 6.119, "c": 10.48}, "sites": [["K", "4c", -0.01, 0.25, 0.2055], ["K", "4c", 0.3244, 0.25, 0.9292], ["Cr", "4c", 0.279, 0.25, 0.5902], ["O", "4c", 0.1689, 0.25, 0.4559], ["O", "4c", 0.4836, 0.25, 0.5591], ["O", "8d", 0.2302, 0.031, 0.673]], "relaxed_in": "B3LYP", "starting_structure": "a measured one from the Crystallography Open Database"}, "notes_on_the_results": {"notes": ["Optical vibrations at Γ in cm⁻¹, each with the element that has the largest share of its kinetic energy: 38i (99% O), 26i (56% O), 26i (99% O), 27 (76% O), 37 (68% O), 55 (78% O), 56 (55% O), 62 (60% K), 63 (38% K), 68 (54% O), 68 (51% K), 69 (54% K), 70 (80% K), 74 (64% K), 78 (55% K), 79 (83% K), 80 (53% K), 82 (76% K), 83 (48% K), 84 (52% O), 89 (60% O), 91 (56% O), 91 (86% K), 92 (41% O), 97 (38% O), 97 (57% K), 101 (58% O), 114 (60% K), 116 (78% K), 117 (61% O), 127 (65% K), 133 (68% K), 134 (56% K), 134 (83% K), 136 (45% K), 138 (70% K), 140 (50% O), 140 (59% K), 143 (66% K), 144 (51% K), 145 (61% K), 150 (60% K), 162 (93% K), 163 (63% K), 171 (96% K), 353 (100% O), 354 (100% O), 359 (99% O), 359 (100% O), 359 (99% O), 365 (99% O), 367 (98% O), 367 (99% O), 398 (76% O), 400 (76% O), 405 (79% O), 405 (78% O), 406 (79% O), 406 (79% O), 410 (77% O), 412 (79% O), 412 (79% O), 413 (81% O), 417 (78% O), 421 (79% O), 895 (68% O), 896 (71% O), 903 (84% O), 906 (66% O), 908 (66% O), 908 (84% O), 910 (66% O), 913 (65% O), 918 (88% O), 920 (94% O), 931 (81% O), 939 (82% O), 952 (69% O), 954 (73% O), 963 (68% O), 967 (67% O). In a polar crystal these are the transverse frequencies.", "An imaginary frequency means that in B3LYP the crystal would distort along that vibration. Moving the atoms along the vibration at 38i cm⁻¹ would lower the space group to P2_1/c.", "By site, the lowest vibration's kinetic energy is 60% O3 and 38% O1.", "With an imaginary vibration, no element's frequency in step with its copies is given, nor the root mean square of all."]}, "run_times": {"this_calculation": ["Our DFT code, B3LYP DFPT Γ-point phonons with their ground state (28 atoms, 8 k-points): 62 min on 16 vCPUs (AMD EPYC).", "Our DFT code, r²SCAN DFPT Γ-point phonons with their ground state, 2 runs (28 atoms): 5.9 min (8 k-points) and 8.1 min (24 k-points) on 16 vCPUs (AMD EPYC).", "Together these used 20 vCPU-hours."]}}